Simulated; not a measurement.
{"formula": "MoNi3", "space_group": "Pmmn", "property": "relaxed structure and formation energy", "method": {"name": "r²SCAN", "program": "dft", "known_error": "On alloys and other crystals with few anions or none in our tests, it missed measured formation enthalpies by 0.05 eV per atom and volumes by 1.5% on average."}, "notes": ["A learned potential took the relaxation's first steps, and DFT finished it. No distortion of lower symmetry was looked for, except any that an order of spins or orbitals brings, so the crystal may be unstable against one.", "The hull is built from a list of measured and predicted phases of these elements, in the same method. Most of those were relaxed by a learned potential and then loosely by DFT, which in a few left the potential's cell as it was.", "In our tests the cohesive energies of 22 transition metals missed by 0.4 eV per atom on average, and a compound carries its elements' errors in proportion.", "The states at the Fermi level are averaged over about 0.1 eV.", "A label such as Ni1 counts that element's sites, in the structure's order.", "The formation energy is relative to bcc Mo and ferromagnetic fcc Ni."], "structure": {"origin_choice": 2, "cell": {"a": 4.199, "b": 4.973, "c": 4.422}, "sites": [["Mo", "2a", 0.25, 0.25, 0.1543], ["Ni", "2b", 0.25, 0.75, 0.1667], ["Ni", "4e", 0.25, -0.0014, 0.6596]], "relaxed_in": "r²SCAN", "before_relaxation": {"source": "a measured one from the Crystallography Open Database", "space_group": "Pmmn", "origin_choice": 2, "cell": {"a": 4.228, "b": 5.064, "c": 4.448}, "sites": [["Mo", "2a", 0.25, 0.25, 0.157], ["Ni", "2b", 0.25, 0.75, 0.157], ["Ni", "4e", 0.25, 0, 0.657]]}}, "values": {"formation_energy_eV_per_atom": -0.054, "energy_above_hull_meV_per_atom": 0, "cohesive_energy_eV_per_atom": 4.95, "band_gap_eV": 0.0, "states_at_fermi_level_per_eV_per_atom": 0.75, "unenhanced_sommerfeld_coefficient_mJ_per_K2_per_mol_of_atoms": 1.78, "density_g_per_cm3": 9.79, "volume_Å3_per_atom": 11.54, "magnetic_order": "none", "dimensions_of_bonding": 3, "is_polar": false, "nearest_neighbours_Å": {"Ni–Ni": 2.47, "Mo–Ni": 2.49}, "neighbours": {"Mo": "12 Ni at 2.49 to 2.57 Å [anticuboctahedron]", "Ni1": "4 Mo (2 at 2.49 and 2 at 2.53 Å) and 8 Ni (2 at 2.51 and 6 at 2.56 Å) [anticuboctahedron]", "Ni2": "8 Ni at 2.47 to 2.56 Å and 4 Mo (1 at 2.52, 1 at 2.56 and 2 at 2.57 Å) [anticuboctahedron]"}, "shortest_distances_of_other_pairs_Å": {"Mo–Mo": 3.53}, "lowest_mixture_of_other_formulas": [{"formula": "MoNi4", "space_group": "I4/m", "share_of_atoms": 0.625, "formation_energy_eV_per_atom": -0.038, "structure_is_from": "the Materials Project"}, {"formula": "MoNi2", "space_group": "Immm", "share_of_atoms": 0.375, "formation_energy_eV_per_atom": -0.042, "structure_is_from": "the Materials Project"}], "energy_above_that_mixture_meV_per_atom": -15}, "measured": ["Measured at an unlisted temperature: a = 4.228 Å, b = 5.064 Å and c = 4.448 Å (Transactions of the Metallurgical Society of AIME 215, 938, 1959; COD 1522820). The relaxed volume is 3.0% smaller. In the measured cell, the relaxed fractional coordinates put every atom within 0.05 Å of its measured place.", "Measured: volume 11.90 Å³/atom (diffraction)."], "notes_on_the_results": {"notes": ["Learned potentials relaxed some other structures of this formula and put them higher, and DFT didn't calculate them, so one may still be lower. The nearest are in space groups I4/mmm and P6_3/mmc, and are estimated to lie about 30 and 65 meV per atom higher.", "The relaxed crystal is itself among the listed phases, one from the Materials Project, and the Materials Project or the COD lists a sample in its space group.", "No lower state came from starting with parallel or opposed spins."]}, "run_times": {"relaxation_and_ground_state": ["r²SCAN single point, 9 runs (8 atoms): from 7 s (336 k-points, light settings) to 2.0 min (336 k-points, spin-polarised, light settings) on 4 vCPUs, summing to 8.3 min.", "r²SCAN single point, 2 runs (16 atoms, 168 k-points, spin-polarised, light settings): 41 to 54 s each on 16 vCPUs (Intel Xeon).", "r²SCAN relaxation (8 atoms, 420 k-points, 6 steps): 38 s on 16 vCPUs (Intel Xeon).", "r²SCAN single point with band energies (8 atoms, 490 k-points, bands at 390 k-points): 22 s on 16 vCPUs (Intel Xeon).", "Together these used 75 vCPU-minutes."]}}